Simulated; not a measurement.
{"formula": "K2Pt(NO2)4Br2", "space_group": "P2_1/c", "property": "Bader charges", "method": {"name": "r²SCAN, with Bader's analysis of the density", "program": "our DFT code", "known_error": "In our tests on over 100 crystals, our DFT code's and VASP's mean charges of an element differed by 0.01 e in the median, and by about 0.3 e at most, in perchlorates, where our DFT code's match a calculation with all the electrons."}, "notes": ["A Bader charge is not an oxidation state: in a salt it's usually smaller, and in an alloy it also counts how the atoms share the space.", "Our own script averages the atoms' charges, and gives any maximum of the density on a bond between two like atoms of a non-metal or metalloid to those atoms.", "The values leave out spin–orbit coupling.", "The remaining notes are on the crystal's structure and ground state.", "In our tests on compounds of Rh, Ir, Pd, Pt or Au with oxygen or a halogen, the gap in r²SCAN was typically 30 to 50% narrower than HSE06's, which may itself be too wide."], "structure": {"cell": {"a": 7.34, "b": 9.383, "c": 9.502, "beta": 118.53}, "sites": [["K", "4e", 0.322, 0.0365, 0.654], ["Pt", "2a", 0, 0, 0], ["N", "4e", 0.1161, 0.0332, 0.2466], ["N", "4e", 0.1517, 0.6965, 0.5339], ["Br", "4e", 0.2996, 0.1275, 0.0055], ["O", "4e", 0.0045, 0.5737, 0.2071], ["O", "4e", 0.055, 0.7051, 0.9451], ["O", "4e", 0.3, 0.0131, 0.3392], ["O", "4e", 0.331, 0.7102, 0.64]], "relaxed_in": "r²SCAN", "starting_structure": "a calculated one from the Materials Cloud three-dimensional crystals database, as copied in the data set Massive Atomic Diversity"}, "values": {"mean_charges_e": {"K": 0.9, "Pt": 1.04, "N": 0.52, "Br": -0.36, "O": -0.52}, "mean_basin_volumes_Å3": {"K": 20.0, "Pt": 14.9, "N": 7.4, "Br": 35.5, "O": 15.8}}, "ground_state": {"method": "r²SCAN", "program": "our DFT code", "energy_above_hull_meV_per_atom": 21, "magnetic_order": "none"}, "run_times": {"this_property": ["Our DFT code, r²SCAN single point with Bader charges (34 atoms, 72 k-points): 29 s on 16 vCPUs (AMD EPYC)."]}}